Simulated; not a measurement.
{"fragment": "CH3CH(CH3)OH", "formula": "C3H8O", "face": "Ti₅Si₃(0001)", "about": "Part of a network of reactions for the thermal atomic layer deposition of Ti5Si3 on itself. The slab was cut from the crystal at rev-vdW-DF2's lattice (a = 7.444, c = 5.105 Å), and is 7.7 Å thick, with its lowest 53% of atoms held and Si and Ti outermost. In rev-vdW-DF2 it had the lowest surface energy of 13 endings of 3 low-index faces that aren't polar, each in its smallest cell, at chemical potentials midway between those of the film's equilibria with its two neighbouring solids. It's a magnet in rev-vdW-DF2, with up to 0.3 μB on an atom, and the learned potentials that proposed its structures take no spin. In rev-vdW-DF2's tests of this slab with Cl, CO and an adatom, a finer k-mesh than the energies' moved an energy of adsorption by up to 0.005 eV (0.2%), and more held layers by 0.08 eV (3.8%), where the percentages are of those energies' mean size. The moments lie in the slab's held underside, and the calculated crystal has none. They vary by a few μB a cell with the method and the k-mesh, at little cost in energy. r²SCAN+rVV10 would make the clean slab a stronger magnet, and 10 meV an atom lower than without spin, but that state isn't used.", "method": "Plane-wave PAW DFT. rev-vdW-DF2 made the structures and vibrations, from starts that learned potentials proposed, and r²SCAN+rVV10, optB88-vdW and RPBE are single points on those structures. optB88-vdW is close kin to rev-vdW-DF2, so their agreement shows little, and RPBE has no dispersion, so it binds large fragments too weakly. A star marks what is adsorbed. Each fragment is alone in its cell on a clean face, where a film that grows is crowded and rough. Energies are electronic, with no zero-point energy unless they say so. The slab is Ti54Si36, with its lowest 48 atoms held, in a cell of 1.44 nm² by 25 Å, with a dipole correction. Its k-mesh is 2×2 shifted for structures and 3×3 shifted for energies, which are extrapolated from a Gaussian smearing of 0.2 eV. Each energy had a search for lower electronic states. rev-vdW-DF2's also tested for a magnet, and the other methods have spin only where it found one. Free molecules and solids were relaxed in rev-vdW-DF2 too, in cells and meshes of their own, and each method has one cutoff for them and the slab. Atoms count as bonded within 1.22 times the sum of their covalent radii plus 0.1 Å, and hollows of different stacking aren't told apart. Wavenumbers are with the slab held still, so by the reduced mass the stretch of a bond to one of its atoms is too low, by up to about half where that atom is much the lighter.", "search": "The learned potential PET-MAD relaxed 112 starts, which were made by docking it at random sites. It then tried 64 changes to the lowest. Another learned potential relaxed 144 more starts. DFT relaxed 5 of the proposed structures.", "known_errors": ["Against 9 binding energies of H, O and small molecules on Ru, Rh and Ir, derived from measurements, the mean absolute error was 0.33 eV (29% of the mean size) in rev-vdW-DF2, 0.49 (43%) in r²SCAN+rVV10, 0.33 (29%) in optB88-vdW and 0.29 (25%) in RPBE. In rev-vdW-DF2, all of them were too strong. RPBE's error is mostly that of NH₃ and two alkanes, which it binds too weakly or not at all. In rev-vdW-DF2, 7 differences between them of over 0.2 eV (0.61 on average) were 25% off, and 100% had the right sign. So rev-vdW-DF2 missed our pass mark (0.2 eV and 25%, with differences under 50% off and 85% right in sign). Trends between faces are barely tested. No measured case had a halogen, a precursor or a large ligand, or was on Mo or a compound.", "A random 75 early fragments were searched again, about three times as hard and from another seed. In rev-vdW-DF2 that found a state over 0.1 eV lower (3% of a mean formation energy) in 6 of them, by at most 0.8 eV. The larger ones among them had had about 50 to 65 starts on PET-MAD, where later ones have 112."], "first_starts_that_became_something_else_on_PET-MAD": {"CH3CH(CH3)O* + H*": 4}, "adsorption_energy_eV": {"reaction": "CH3CH(CH3)OH(g) → CH3CH(CH3)OH*", "rev-vdW-DF2": -1.21, "r²SCAN+rVV10": -1.33, "optB88-vdW": -1.27, "RPBE": -0.5, "range": "0.83 eV, 77% of their mean size (0.12 eV without RPBE)", "signs": "agree"}, "formation_energy_eV": {"reaction": "3 CH4(g) + H2O(g) → CH3CH(CH3)OH* + 3 H2(g)", "rev-vdW-DF2": 0.92, "r²SCAN+rVV10": 1.05, "optB88-vdW": 0.85, "RPBE": 2.09, "range": "1.24 eV, 101% of their mean size (0.20 eV without RPBE)", "signs": "agree"}, "desorption": {"about": "Whole, by detailed balance with an ideal gas, assuming that every collision sticks with no barrier, on 15 sites a nm². It may react sooner. The adsorbate's atoms vibrate harmonically on a rigid slab, with imaginary modes and those under 50 cm⁻¹ raised to that, which understates the entropy of what is loosely bound.", "°C": [200, 300, 400], "rev-vdW-DF2_zero_point_change_on_adsorbing_eV": 0.03, "free_energy_of_adsorption_at_10_Pa_eV": {"rev-vdW-DF2": [0.03, 0.28, 0.52], "r²SCAN+rVV10": [-0.08, 0.17, 0.41], "optB88-vdW": [-0.02, 0.22, 0.46], "RPBE": [0.75, 1.0, 1.24]}, "log10_rate_constant_per_s": {"rev-vdW-DF2": [4.4, 6.4, 7.8], "r²SCAN+rVV10": [3.2, 5.4, 7.0], "optB88-vdW": [3.8, 5.9, 7.4], "RPBE": [12.0, 12.7, 13.2], "range": [8.8, 7.3, 6.2], "range_without_RPBE": [1.2, 1.0, 0.8]}}, "in_rev-vdW-DF2": {"bonded": "O to 1 Ti", "bonds_to_the_slab_Å": {"O11–Ti(s)": [2.12]}, "own_bonds_Å": {"C1–C5": 1.51, "C5–C7": 1.51, "C5–O11": 1.48}, "bader_charge_e": -0.01, "bader_charges_e": {"C1": 0.01, "C5": 0.41, "C7": 0.03, "O11": -1.12}, "work_function_eV": {"clean": 4.54, "with_it": 3.77}, "d_band_centre_of_the_bonded_atoms_when_clean_eV": 0.95, "moment_of_the_cell_μB": {"clean": 2.07, "with_it": 1.6}, "largest_move_of_a_slab_atom_Å": 0.21, "wavenumbers_cm-1": "36 57 62 93 129 197 226 255 279 376 411 497 783 890 908 920 1034 1113 1144 1216 1328 1341 1354 1370 1427 1432 1445 1452 2929 2941 2959 3000 3013 3019 3022 3608", "poses_and_their_eV_above_it_on_the_structures_mesh": [["O to 1 Ti", 0.0], ["O to 1 Ti", 0.12]], "structure_Å": "C1 0.00 0.00 3.80; H2 0.48 -0.70 3.10; H3 -0.65 -0.58 4.47; H4 0.78 0.48 4.42; C5 -0.82 1.04 3.06; H6 -1.55 0.55 2.40; C7 -1.50 2.06 3.95; H8 -2.04 2.80 3.34; H9 -0.76 2.58 4.58; H10 -2.22 1.56 4.61; O11 0.07 1.76 2.12; H12 0.98 1.81 2.46; Ti(s) 0.00 1.86 0.00"}, "doubts": ["Some of these results are doubtful; see the notes after them."], "notes_on_the_results": {"doubts": ["It has no spin in r²SCAN+rVV10, which would make the slab a stronger magnet. Its energy includes rev-vdW-DF2's change with spin less the clean slab's, of -0.01 eV.", "It had the program's warning on its electronic state: unconfirmed state."]}, "run_times": ["a search for a fragment's poses with the learned potential PET-MAD (102 atoms): 1,137 s on 16 vCPUs (Intel Xeon).", "relaxations with a learned potential, and not DFT (102 atoms): 26 s on one shared H100.", "rev-vdW-DF2 relaxation of a slab, 6 runs (90 to 102 atoms): 360 to 1,831 s each on 16 vCPUs (AMD EPYC, Intel Xeon).", "rev-vdW-DF2 single point on a slab, with a search for lower electronic states, 4 runs (90 to 102 atoms): 38 to 9,352 s each on 16 vCPUs (AMD EPYC, Intel Xeon).", "r²SCAN+rVV10 single point on a slab, with a search for lower electronic states, 2 runs (90 to 102 atoms): 334 to 913 s each on 16 vCPUs (Intel Xeon).", "optB88-vdW single point on a slab, with a search for lower electronic states (90 atoms): 889 s on 16 vCPUs (AMD EPYC).", "RPBE single point on a slab, with a search for lower electronic states (90 atoms): 1,175 s on 16 vCPUs (AMD EPYC).", "rev-vdW-DF2 single point on a slab, with a search for lower electronic states (102 atoms): 5,338 s on 32 vCPUs (Intel Xeon).", "rev-vdW-DF2 force constants of an adsorbate by finite differences in the DFT code, 2 runs (102 atoms): 1,441 to 1,867 s each on 16 vCPUs (Intel Xeon).", "optB88-vdW single point on a slab, with a search for lower electronic states (102 atoms): 887 s on 32 vCPUs (AMD EPYC).", "RPBE single point on a slab, with a search for lower electronic states (102 atoms): 676 s on 32 vCPUs (AMD EPYC)."]}